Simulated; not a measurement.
{"formula": "Pd2PtSn", "space_group": "P4/mmm", "property": "Mössbauer parameters", "of": {"nucleus": "119Sn"}, "method": {"name": "r²SCAN", "program": "dft", "known_error": "In our tests its isomer shifts missed 27 measured ones by 0.12 mm/s on average, and its splittings were typically a quarter off, and too large for tin(II)."}, "notes": ["The parameters are for atoms at rest. Velocities are for the γ ray of 23.87 keV. The splitting has the sign of eQVzz, for the excited level's tabulated quadrupole moment Q of −132 mb (Stone, IAEA, INDC(NDS)-0833, 2021).", "The isomer shift is against CaSnO₃ or SnO₂, from the density at the nucleus by a straight line that is fitted to the measured shifts of 27 sites. How well it ranks similar crystals hasn't been tested.", "Spin–orbit coupling is left out, which can move the gradients at and beside Pt and Sn. In our tests it moved some heavy elements' by next to nothing, and Bi's in Bi₂Se₃ by over half."], "values": {"sites": {"Sn": {"isomer_shift_mm_per_s": 1.62, "quadrupole_splitting_mm_per_s": -0.04, "Vzz_1e21_V_per_m2": 0.53, "asymmetry": 0, "Vzz_axis": "along c"}}}, "structure": {"cell": {"a": 3.991, "c": 4.043}, "sites": [["Pd", "2e", 0, 0.5, 0.5], ["Pt", "1a", 0, 0, 0], ["Sn", "1c", 0.5, 0.5, 0]], "relaxed_in": "r²SCAN", "starting_structure": "a calculated one from the Alexandria database"}, "ground_state": {"method": "r²SCAN", "program": "dft", "energy_above_hull_meV_per_atom": 0, "magnetic_order": "none"}, "notes_on_the_results": {"notes": ["By Löwdin's projections, Sn's valence shell holds 1.44 s and 2.49 p electrons, of which the p orbital along the axis of Vzz holds 0.83 electrons, and the two across it 0.83 each on average. These counts move charge from anions to cations, so they compare only between sites with like neighbours, and to about 0.03 electron. In our tests an imbalance of under 0.2 electron followed the gradient poorly. In a few test crystals an s electron was worth about +3.6 mm/s of shift, and a p electron −0.4."]}, "run_times": {"this_property": ["r²SCAN single point with electric field gradients (4 atoms, 14,896 k-points): 17 s on 16 vCPUs (AMD EPYC).", "r²SCAN single point with electric field gradients (4 atoms, 6,144 k-points): 25 s on 4 vCPUs (AMD EPYC).", "r²SCAN single point (4 atoms, 3,168 k-points): 21 s on 4 vCPUs (AMD EPYC).", "Together these used 7.6 vCPU-minutes."]}}